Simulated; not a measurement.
{"formula": "AgNiO2", "space_group": "R-3m", "property": "magnetocrystalline anisotropy and orbital moments", "method": {"name": "r²SCAN with spin–orbit coupling, by second variation with a local stand-in for r²SCAN's exchange–correlation kernel in the spins' response", "program": "dft", "known_error": "On 20 ferromagnetic metals in our tests, given their measured structures and orders, it had the measured easy direction for 15 and the anisotropy constant within a factor of two for 10, but another order can reverse its sign."}, "notes": ["The finest k-mesh has 6,400 points, with 39 empty bands and a smearing of 0.1 eV.", "The remaining notes are on the crystal's structure and ground state.", "r²SCAN+U can choose the wrong magnetic order, or give one to a crystal that really has none."], "caution": "The crystal's structure or ground state is in some doubt; see the notes after the results.", "structure": {"cell": {"a": 2.946, "c": 18.313}, "sites": [["Ag", "3a", 0, 0, 0], ["Ni", "3b", 0, 0, 0.5], ["O", "6c", 0, 0, 0.1124]], "relaxed_in": "r²SCAN+U (U = 2.4 eV on Ni)", "starting_structure": "a measured one from the Crystallography Open Database"}, "values": {"anisotropy_constant_MJ_per_m3": null}, "ground_state": {"method": "r²SCAN+U", "program": "dft", "energy_above_hull_meV_per_atom": 0, "magnetic_order": "ferromagnetic"}, "notes_on_the_results": {"notes": ["None of the figures below is given as a value, since it is an oxide or a halide that comes out as a metal, which is often false and then spoils the anisotropy.", "Spin–orbit coupling is added to the collinear state by second variation. In r²SCAN the spin moments within atomic spheres are Ag −0.04, Ni 1.02 μB. This calculation leaves out the U, so its moments and gap differ from the ground state's. The net spin moment gives μ₀M = 0.25 T.", "The spins come out lying in the plane at right angles to c. Along c they cost 0.189 meV per magnetic atom more, so K = −0.66 MJ/m³, to within about 0.02 from the k-points and their smearing.", "Orbital moments within atomic spheres, in second variation, with the spins along c and then along a, and positive where parallel to the atom's spin: Ag 0.003 and 0.010; Ni 0.044 and 0.039; O 0.000 and −0.002 μB.", "The remaining notes are on the crystal's structure and ground state.", "The crystal comes out as a metal with its U, which suits insulators: a U favours moments, and an order of charges or orbitals that would open a gap can be missed."]}, "run_times": {"this_property": ["r²SCAN single point with force-theorem magnetic anisotropy (4 atoms, 800 k-points, spin-polarised): 29 s on 4 vCPUs (AMD EPYC).", "r²SCAN single point with force-theorem magnetic anisotropy (4 atoms, 800 k-points, 6,400-point k-mesh for the non-self-consistent bands, spin-polarised): 13 s on 16 vCPUs (AMD EPYC).", "pymatgen, Ewald sums of magnetic dipoles: 1 s on 4 vCPUs (AMD EPYC).", "Together these used 5.5 vCPU-minutes."]}}